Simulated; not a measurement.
{"formula": "Cs2PbO3", "space_group": "Cmcm", "property": "orbital make-up of the electronic states", "method": {"name": "r²SCAN, with Löwdin's projections of the states", "program": "our DFT code", "known_error": "In our tests on 61 crystals, our DFT code and VASP agreed within 0.05 eV on a centre and 1 point on a share nine times in ten, but another choice of orbitals often changes a share by 10 to 60% of itself, and typically moves a centre by 0.1 eV, or by 0.3 for an early metal's d and 0.7 for a metal's p."}, "notes": ["Our DFT code projects the states on free atoms' orbitals, made orthogonal by Löwdin's method, and our own script averages over energy, so counts and shares are approximate.", "A shell's centre is the mean energy of the middle 80% of its filled states, over all its element's atoms, and its marks are the means around their 10% and 90% points. Its count includes its share of the bonds, so a formally empty shell has one too.", "What a shell has below the lowest energy that is counted, as in the 2s bands of N, O and F, is left out, so its count can be short.", "Energies are from the valence-band top, and states are counted down to −12 eV, or −17 for Cs 5p and Pb 6s. A shell may have gaps between its marks, so its centre is a mean and needn't be a level. Weight in a distant band can pull a mark far out, and the centre too.", "The shares of the highest filled and the lowest empty state are means over any states that are degenerate with them. Those within 0.3 eV can differ, since a flatter band nearby can outweigh that state.", "The rest of the states lies in shells that aren't named, such as most elements' outer s, or in no orbital, as between the atoms. At the lowest empty state it is so large that the named shells are a poor description. Most metals' empty p shells aren't projected on, so their neighbours' counts and shares take in part of that weight.", "The empty d shell of Cs isn't projected on, so the other atoms' shares take in part of that weight.", "These states are calculated without spin–orbit coupling, which would split Cs 5p and Pb 6p.", "The remaining notes are on the crystal's structure and ground state.", "The gap in r²SCAN is typically 20 to 30% too narrow, by our tests."], "structure": {"cell": {"a": 11.377, "b": 7.846, "c": 6.087}, "sites": [["Cs", "8g", 0.1627, 0.146, 0.25], ["Pb", "4c", 0, 0.5888, 0.25], ["O", "4c", 0, 0.8489, 0.25], ["O", "8e", 0.3757, 0, 0]], "relaxed_in": "r²SCAN", "starting_structure": "a calculated one from the Materials Project"}, "values": {"filled_shells": {"Cs 5p": {"electrons_per_atom": 5.9, "centre_eV": -7.17, "lower_mark_eV": -7.8, "upper_mark_eV": -6.5}, "Pb 6s": {"electrons_per_atom": 1.0, "centre_eV": -6.14, "lower_mark_eV": -7.4, "upper_mark_eV": -5.5}, "Pb 6p": {"electrons_per_atom": 1.0, "centre_eV": -2.3, "lower_mark_eV": -4.4, "upper_mark_eV": -1.2}, "O 2p": {"electrons_per_atom": 5.0, "centre_eV": -1.01, "lower_mark_eV": -3.7, "upper_mark_eV": -0.1}}, "shares_within_0.3_eV_of_the_valence_band_top_percent": {"O 2p": 94, "Pb 6p": 1, "the rest": 5}, "shares_within_0.3_eV_of_the_conduction_band_bottom_percent": {"O 2p": 44, "Pb 6s": 19, "Pb 6p": 1, "the rest": 35}, "shares_of_the_highest_filled_state_percent": {"O 2p": 97, "Pb 6p": 1, "the rest": 3}, "shares_of_the_lowest_empty_state_percent": {"O 2p": 41, "Pb 6s": 17, "Pb 6p": 1, "the rest": 42}}, "ground_state": {"method": "r²SCAN", "program": "our DFT code", "energy_above_hull_meV_per_atom": 0, "magnetic_order": "none"}, "notes_on_the_results": {"notes": ["The highest energy at which Cs 5p holds most of the states is −6.50 eV, with no empty range between that and the next filled states.", "The remaining notes are on the crystal's structure and ground state.", "The crystal's relaxation began in space group Cmc2_1 with 12 atoms in the primitive cell, and ended within 0.03 Å of the higher symmetry of space group Cmcm."]}, "run_times": {"this_property": ["Our DFT code, r²SCAN single point with density of states (12 atoms, 4×4×4 k-mesh, 9×9×9 k-mesh for the density of states): 28 s on 16 vCPUs (AMD EPYC)."]}}